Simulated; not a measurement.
{"formula": "Cs3PdCl6", "space_group": "P2_1/c", "property": "magnetic ground state among collinear orders", "method": {"name": "r²SCAN+rVV10", "program": "dft", "known_error": "On insulators without a U in our tests, it told rightly whether a magnet has a net moment or is an antiferromagnet in 124 of 135, missed measured ordered moments by 0.4 μB on average, and gave an order to 9 of 22 that really have none. Its competing phases and elements may have used any of our builds. Put on one zero, their energies agreed within 0.13 meV per atom in nine of ten, but about one magnetic run in fifty ended in another state."}, "notes": ["The moments are spins alone, and a site's is that within a sphere whose radius is about 0.4 of its atom's shortest bond.", "A label such as Cl3 counts that element's sites, in the structure's order.", "Without a U, the gap in r²SCAN+rVV10 of a compound with moments on an open d shell can be several times too narrow."], "caution": "Some of these results are doubtful; see the notes after them.", "values": {"magnetic_order": "antiferromagnetic", "kind_of_order_is_decided_in_this_method": true, "net_moment_μB_per_formula_unit": 0.0, "site_moments_μB": {"Pd": [0.53, -0.53], "Cl3": [0.15, -0.15]}, "list_of_orders": [{"order": "the ground state's order (spins opposed in all of the Pd–Pd pairs at 7.40 Å and none at 7.79 Å)", "energy_meV_per_magnetic_atom": -2.6}, {"order": "spins opposed in all of the Pd–Pd pairs at 7.40 Å and all at 7.79 Å", "energy_meV_per_magnetic_atom": -2.6}, {"order": "spins opposed in none of the Pd–Pd pairs at 7.40 Å and half at 7.79 Å", "energy_meV_per_magnetic_atom": -2.6}, {"order": "parallel spins", "energy_meV_per_magnetic_atom": 0}]}, "structure": {"cell": {"a": 7.405, "b": 8.321, "c": 13.181, "beta": 123.33}, "sites": [["Cs", "2a", 0, 0, 0], ["Cs", "4e", 0.2858, 0.0731, 0.7565], ["Pd", "2d", 0.5, 0, 0.5], ["Cl", "4e", 0.2296, 0.0211, 0.2933], ["Cl", "4e", 0.259, 0.6477, 0.0281], ["Cl", "4e", 0.3861, 0.2318, 0.046]], "relaxed_in": "r²SCAN+rVV10", "starting_structure": "a calculated one from the Alexandria database"}, "ground_state": {"method": "r²SCAN+rVV10", "program": "dft", "energy_above_hull_meV_per_atom": 82}, "notes_on_the_results": {"notes": ["By their coarse meshes of k-points, the list's energies can be several meV off.", "Spins are opposed in all of the Pd–Pd pairs at 7.40 Å and in none at 7.79 Å. The spins form alternating (100) layers, 6.2 Å apart. With its spins parallel, the net moment is 1.00 μB per formula unit, which counts the spin outside the spheres too.", "This is the lowest state found from seven collinear starts. The list's distances and energies, per Pd, are from rougher runs with fewer k-points, on the structure relaxed from parallel spins. With the full k-points, and relaxed only where that promised a gain, this state lies 2.6 meV per Pd below parallel spins. Relaxing this order promised next to no gain, so its structure is the one to which the parallel start relaxed. The list leaves out further states, from +0.1 up."]}}